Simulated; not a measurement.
{"material": "amorphous SiO₂/largely crystalline HfO₂ with an oxide layer of 50% Be and 50% V, at 10.9×10¹⁴ cations/cm²", "family": "thinner and thicker dipole layers between amorphous silica and largely crystalline hafnia", "design": {"dopant": "V", "codopant": "Be", "share": 50, "cations": 12}, "added_cations_1e14_per_cm2": {"Be": 5.44, "V": 5.44}, "method": "Learned potentials made this structure. NEP89 quenched the two films, and PET-MAD relaxed them, and then, with every mass set to 25 u, melted the middle of the stack at 5000 K, held it at 3200 K for 4.5 ps, cooled it to 1400 K in 9 ps and then to 100 K, and relaxed it. r²SCAN at 500 eV (PAW, Γ point, dipole correction) then relaxed it for up to 12 steps, towards 0.12 eV/Å. Atoms tagged 0 stayed where the potentials put them, and those tagged 2 moved as one body. The undoped stacks' and crystalline oxides' values were calculated beforehand in the DFT code, with the same PAW files. A threshold shift is the vacuum step of a blank, which is the same stack with a layer of HfO₂, less this stack's. The blank's layer has as many cations as this one. What HSE06 adds to the blank is taken from a blank with eight. No cell was tested for whether bonds still join the silica to the hafnia.", "check_against_measurements": "At this dose the method failed its check. With La, Al and Y, mean shifts from the blank were 0.37 V off, where predicting no shift gives 0.29, though the three came out in the measured order. From the stack with no layer, which wasn't the check's zero, they were 0.20 V off. The measured values were interpolated or scaled from other doses, and the other elements and quantities are unchecked at this one. No measured shift was compared for Be. No measured shift was compared for V.", "limits": "There is no silicon channel, gate metal or fixed charge, and the layer was put at the interface by hand. The potentials have no explicit long-range electrostatics. PET-MAD's energies favour large dipoles more than r²SCAN's do, so it probably exaggerates differences between layers. The slab's free faces can set its gap. The melt's height is fixed by an assumed volume for each oxide, which the added thickness mostly repeats.", "note": "This is one small glass. Its step scatters from glass to glass by 0.6 to 1.2 V, depending on the layer, so only the mean of many is a prediction. A state's shares are as the DFT code divides it among the atoms, and another division would give other shares.", "zero_of_the_shifts": "The blank only adds HfO₂ to HfO₂, which should shift nothing, yet its vacuum step lies 0.41 ± 0.05 V from that of the stack with no layer, for an unknown cause. So the zero of these shifts is unsure by about that much, and those from the blank were mostly more negative than the measured ones. This layer's mean shift is negative from the blank and positive from the stack with no layer, so the calculation doesn't show which way it moves a threshold.", "threshold_shift_of_all_cells_V": {"mean": -0.042, "standard_error": 0.078, "cells": 124, "mean_from_the_stack_with_no_layer": 0.357}, "r2SCAN": {"vacuum_step_hafnia_less_silica_eV": 1.459, "slab_gap_eV": 1.646, "highest_filled_state_shares": {"O": 0.93, "Si": 0.0, "Hf": 0.04, "V": 0.02, "Be": 0.02}, "lowest_empty_state_shares": {"O": 0.26, "Si": 0.0, "Hf": 0.02, "V": 0.71, "Be": 0.0}, "threshold_shift_V": -3.202, "largest_force_left_eV_per_angstrom": 0.106, "dopants": {"Be": {"effective_coordination_number": 3.57, "oxygen_bond_angstrom": 1.613, "share_of_its_oxygens_on_Si": 0.14, "share_of_its_oxygens_on_Hf": 0.64}, "V": {"effective_coordination_number": 3.9, "oxygen_bond_angstrom": 1.728, "share_of_its_oxygens_on_Si": 0.08, "share_of_its_oxygens_on_Hf": 0.68}}, "Si_O_Si_bridges": 44, "oxygens_on_one_Si": 7, "O_O_bonds": 0}, "structure_from_the_learned_potentials": {"cell_angstrom": [10.5, 10.5, 30.0], "elements": "O O O O Si O O Si Si Si O O Si O O O O Si Si O O O O O Si Si O Si O O O O O Si Si Si O Si Si Si Si O O O O O O Si O O O O O O O O O O Si Si Si O O Si O O Si O O O Si O O O O O Hf O O Hf O O O O Hf O O O O O O O Hf O Hf O Hf O O Hf O O Hf Hf Hf Hf O Hf Hf O O Hf O O Hf O O O O O O Hf Hf O Hf O O O O O Hf Hf Hf O O Hf O Hf O O Hf O O O O V V V V Be Be O O O O O O O O O V O O O O Be O Be O Be O O V O Be O O", "tags": "101101000001100010010001011001010111111110001101100101011110111010010001211112222122122111112211122211121112211212122121211121121212222212211222111111111111111111111111111111111", "positions_angstrom": [[2.077, 8.531, 12.601], [8.428, 9.501, 7.429], [1.221, 2.312, 9.624], [1.986, 7.32, 10.28], [6.46, 1.243, 5.952], [1.259, 3.679, 11.843], [7.334, 5.438, 5.669], [0.918, 10.482, 6.466], [5.293, 10.36, 8.197], [8.407, 6.592, 6.128], [3.147, 2.494, 6.035], [1.533, 6.068, 12.57], [7.363, 8.258, 11.167], [2.041, 4.934, 6.006], [6.105, 4.55, 7.919], [6.341, 0.931, 7.545], [5.049, 10.35, 9.817], [0.314, 2.493, 8.279], [7.405, 8.448, 8.124], [1.993, 10.427, 14.235], [0.814, 1.424, 7.189], [8.409, 8.034, 5.297], [5.873, 8.886, 7.736], [4.7, 5.158, 10.175], [0.693, 5.272, 6.873], [5.275, 10.416, 11.442], [5.67, 1.47, 11.916], [3.574, 0.929, 6.08], [9.287, 2.164, 8.672], [5.265, 2.691, 9.611], [3.861, 0.274, 7.556], [4.045, 10.118, 12.416], [2.281, 0.068, 5.568], [10.195, 9.3, 8.72], [3.036, 9.458, 13.501], [2.424, 7.183, 11.844], [6.43, 6.978, 10.832], [0.715, 6.673, 9.552], [8.991, 1.345, 10.012], [0.445, 5.058, 11.966], [0.622, 0.519, 13.562], [7.872, 6.982, 7.62], [10.147, 10.115, 5.518], [5.003, 0.852, 5.282], [6.49, 9.451, 11.838], [10.103, 7.848, 9.288], [0.218, 3.897, 7.538], [6.408, 2.383, 10.731], [1.317, 1.129, 12.176], [9.927, 5.966, 6.102], [1.153, 6.205, 8.101], [9.622, 4.935, 12.817], [7.592, 0.254, 5.292], [9.469, 5.851, 19.137], [3.555, 4.084, 8.046], [7.421, 1.215, 10.17], [9.316, 6.58, 16.765], [7.167, 3.704, 11.15], [0.801, 2.29, 11.222], [6.264, 4.364, 6.287], [5.244, 6.056, 11.405], [9.828, 10.442, 9.73], [0.043, 5.523, 10.434], [4.898, 4.13, 8.96], [9.671, 2.11, 11.241], [6.743, 2.852, 5.838], [3.355, 4.049, 6.42], [4.004, 6.952, 11.903], [0.94, 9.397, 7.67], [4.732, 4.597, 5.732], [8.635, 9.6, 5.819], [7.69, 8.776, 9.642], [4.529, 9.503, 22.902], [6.952, 3.911, 18.835], [5.009, 2.193, 18.18], [2.45, 2.963, 19.182], [9.363, 0.161, 19.279], [7.298, 0.756, 24.662], [2.0, 9.501, 22.696], [0.758, 2.503, 24.284], [7.297, 7.759, 24.674], [7.685, 2.674, 13.632], [7.297, 4.252, 24.668], [4.854, 4.257, 24.711], [1.276, 2.215, 20.556], [4.854, 7.751, 24.713], [4.533, 2.505, 22.897], [5.851, 10.221, 14.809], [5.808, 1.644, 20.608], [9.756, 8.607, 18.774], [9.87, 2.155, 19.898], [0.841, 0.083, 20.03], [6.002, 2.504, 24.291], [9.776, 9.502, 22.905], [6.215, 1.649, 14.377], [6.185, 7.144, 20.557], [7.647, 2.742, 20.515], [4.856, 0.755, 24.713], [7.249, 6.012, 22.713], [6.001, 9.503, 24.294], [0.542, 4.261, 20.95], [1.013, 6.679, 20.353], [6.268, 10.248, 20.798], [0.752, 6.004, 24.287], [4.463, 3.631, 19.888], [0.652, 6.99, 18.129], [8.251, 0.703, 21.102], [3.414, 7.753, 23.182], [5.997, 6.004, 24.294], [5.936, 4.315, 21.09], [7.268, 8.338, 16.144], [8.662, 7.755, 23.195], [5.865, 7.657, 14.127], [7.247, 9.505, 22.709], [4.815, 7.417, 19.09], [4.531, 6.005, 22.894], [10.11, 4.257, 24.715], [3.145, 3.86, 16.653], [2.051, 7.756, 24.66], [0.795, 2.864, 17.133], [9.778, 6.007, 22.901], [2.55, 9.47, 20.458], [2.678, 9.044, 16.668], [5.924, 4.256, 16.745], [3.417, 4.254, 23.179], [3.201, 4.613, 21.097], [3.053, 0.815, 21.095], [2.004, 2.506, 22.696], [8.582, 4.416, 21.166], [2.051, 4.25, 24.653], [8.09, 7.519, 19.32], [3.419, 0.754, 23.179], [8.665, 4.255, 23.194], [10.111, 0.755, 24.714], [9.78, 2.507, 22.901], [0.756, 9.501, 24.286], [4.634, 9.407, 19.879], [8.668, 0.754, 23.191], [2.051, 0.751, 24.65], [3.287, 7.524, 21.046], [7.749, 4.452, 12.97], [2.001, 6.01, 22.7], [10.108, 7.752, 24.718], [7.253, 2.509, 22.707], [4.706, 8.378, 17.04], [5.667, 8.657, 15.45], [4.485, 4.147, 15.768], [10.102, 5.646, 20.736], [0.582, 1.371, 16.51], [6.337, 5.794, 21.392], [6.124, 5.174, 18.098], [8.862, 7.336, 21.136], [1.531, 5.336, 17.991], [8.659, 7.949, 11.984], [7.64, 1.53, 18.684], [4.716, 2.85, 14.571], [7.406, 5.687, 14.664], [4.485, 5.636, 14.988], [9.335, 7.755, 14.439], [1.227, 7.885, 16.404], [8.336, 7.031, 15.533], [5.828, 5.33, 12.73], [6.589, 6.687, 18.137], [3.689, 8.78, 14.811], [9.976, 10.013, 13.152], [5.78, 6.078, 14.196], [2.502, 8.372, 18.632], [2.377, 6.103, 21.103], [9.81, 0.622, 17.341], [1.947, 3.854, 17.822], [4.605, 5.35, 18.84], [6.954, 1.875, 16.141], [6.565, 2.497, 17.719], [7.439, 9.463, 19.407], [9.383, 8.64, 13.145], [0.176, 1.548, 14.746], [1.978, 0.405, 16.9]]}, "structure_after_r2SCAN": {"cell_angstrom": [10.5, 10.5, 30.0], "elements": "O O O O Si O O Si Si Si O O Si O O O O Si Si O O O O O Si Si O Si O O O O O Si Si Si O Si Si Si Si O O O O O O Si O O O O O O O O O O Si Si Si O O Si O O Si O O O Si O O O O O Hf O O Hf O O O O Hf O O O O O O O Hf O Hf O Hf O O Hf O O Hf Hf Hf Hf O Hf Hf O O Hf O O Hf O O O O O O Hf Hf O Hf O O O O O Hf Hf Hf O O Hf O Hf O O Hf O O O O V V V V Be Be O O O O O O O O O V O O O O Be O Be O Be O O V O Be O O", "tags": "101101000001100010010001011001010111111110001101100101011110111010010001211112222122122111112211122211121112211212122121211121121212222212211222111111111111111111111111111111111", "positions_angstrom": [[2.104, 8.489, 12.683], [8.428, 9.501, 7.429], [1.213, 2.306, 9.622], [1.978, 7.344, 10.312], [6.46, 1.243, 5.952], [1.259, 3.645, 11.856], [7.334, 5.438, 5.669], [0.918, 10.482, 6.466], [5.293, 10.36, 8.197], [8.407, 6.592, 6.128], [3.147, 2.494, 6.035], [1.535, 6.036, 12.551], [7.386, 8.242, 11.178], [2.041, 4.934, 6.006], [6.105, 4.55, 7.919], [6.341, 0.931, 7.545], [5.038, 10.316, 9.809], [0.314, 2.493, 8.279], [7.405, 8.448, 8.124], [2.046, 10.475, 14.214], [0.814, 1.424, 7.189], [8.409, 8.034, 5.297], [5.873, 8.886, 7.736], [4.712, 5.17, 10.158], [0.693, 5.272, 6.873], [5.272, 10.389, 11.447], [5.632, 1.443, 11.872], [3.574, 0.929, 6.08], [9.287, 2.164, 8.672], [5.249, 2.68, 9.582], [3.861, 0.274, 7.556], [4.062, 10.048, 12.424], [2.281, 0.068, 5.568], [10.226, 9.292, 8.754], [3.066, 9.442, 13.56], [2.438, 7.171, 11.879], [6.459, 6.952, 10.862], [0.734, 6.66, 9.57], [8.973, 1.347, 10.011], [0.441, 5.025, 11.969], [0.634, 0.494, 13.594], [7.872, 6.982, 7.62], [10.147, 10.115, 5.518], [5.003, 0.852, 5.282], [6.502, 9.432, 11.829], [10.118, 7.832, 9.284], [0.218, 3.897, 7.538], [6.381, 2.355, 10.722], [1.279, 1.086, 12.161], [9.927, 5.966, 6.102], [1.153, 6.205, 8.101], [9.591, 4.904, 12.769], [7.592, 0.254, 5.292], [9.434, 5.765, 19.181], [3.555, 4.084, 8.046], [7.406, 1.198, 10.136], [9.334, 6.392, 16.72], [7.147, 3.674, 11.124], [0.79, 2.265, 11.228], [6.264, 4.364, 6.287], [5.263, 6.03, 11.422], [9.827, 10.445, 9.726], [0.078, 5.483, 10.418], [4.898, 4.13, 8.96], [9.655, 2.119, 11.228], [6.743, 2.852, 5.838], [3.355, 4.049, 6.42], [4.017, 6.933, 11.888], [0.94, 9.397, 7.67], [4.732, 4.597, 5.732], [8.635, 9.6, 5.819], [7.692, 8.753, 9.638], [4.463, 9.395, 22.973], [6.955, 3.839, 18.882], [5.004, 2.133, 18.184], [2.393, 2.852, 19.241], [9.307, 0.065, 19.342], [7.232, 0.648, 24.733], [1.934, 9.393, 22.767], [0.692, 2.395, 24.355], [7.232, 7.651, 24.744], [7.696, 2.555, 13.581], [7.232, 4.144, 24.739], [4.788, 4.149, 24.781], [1.214, 2.109, 20.626], [4.788, 7.643, 24.784], [4.467, 2.397, 22.968], [5.97, 10.107, 14.941], [5.726, 1.538, 20.648], [9.689, 8.479, 18.781], [9.834, 2.024, 19.943], [0.779, -0.053, 20.09], [5.937, 2.396, 24.362], [9.71, 9.394, 22.976], [6.324, 1.539, 14.534], [6.117, 7.017, 20.655], [7.564, 2.65, 20.611], [4.79, 0.648, 24.784], [7.183, 5.904, 22.784], [5.935, 9.395, 24.365], [0.48, 4.152, 21.0], [0.953, 6.588, 20.432], [6.202, 10.145, 20.877], [0.687, 5.896, 24.358], [4.387, 3.497, 19.975], [0.639, 6.904, 18.196], [8.178, 0.619, 21.166], [3.349, 7.645, 23.252], [5.931, 5.896, 24.365], [5.887, 4.187, 21.145], [7.267, 8.147, 16.256], [8.596, 7.647, 23.266], [5.815, 7.513, 14.247], [7.182, 9.397, 22.78], [4.758, 7.288, 19.218], [4.466, 5.897, 22.965], [10.044, 4.149, 24.786], [3.103, 3.748, 16.711], [1.985, 7.649, 24.731], [0.732, 2.779, 17.202], [9.712, 5.899, 22.972], [2.487, 9.375, 20.542], [2.656, 8.965, 16.758], [5.871, 4.236, 16.8], [3.352, 4.147, 23.25], [3.139, 4.5, 21.161], [2.985, 0.719, 21.151], [1.938, 2.398, 22.767], [8.523, 4.32, 21.224], [1.985, 4.142, 24.724], [8.046, 7.424, 19.399], [3.354, 0.646, 23.25], [8.6, 4.148, 23.264], [10.045, 0.647, 24.784], [9.714, 2.399, 22.972], [0.69, 9.393, 24.357], [4.584, 9.295, 19.956], [8.602, 0.647, 23.262], [1.985, 0.643, 24.721], [3.235, 7.402, 21.101], [7.736, 4.351, 12.993], [1.936, 5.902, 22.771], [10.043, 7.644, 24.788], [7.187, 2.401, 22.778], [4.691, 8.265, 17.093], [5.672, 8.536, 15.564], [4.453, 4.011, 15.825], [10.04, 5.534, 20.794], [0.527, 1.295, 16.556], [6.277, 5.665, 21.482], [6.054, 5.093, 18.191], [8.817, 7.227, 21.199], [1.488, 5.236, 18.05], [8.722, 7.978, 11.941], [7.583, 1.424, 18.755], [4.77, 2.661, 14.691], [7.372, 5.536, 14.671], [4.415, 5.442, 14.93], [9.255, 7.675, 14.432], [1.229, 7.802, 16.449], [8.315, 6.886, 15.551], [5.817, 5.257, 12.72], [6.539, 6.59, 18.235], [3.705, 8.8, 14.883], [10.018, 9.947, 13.203], [5.744, 5.933, 14.236], [2.454, 8.273, 18.696], [2.313, 5.994, 21.189], [9.77, 0.523, 17.386], [1.904, 3.758, 17.895], [4.562, 5.218, 18.928], [7.111, 1.918, 16.212], [6.581, 2.455, 17.803], [7.401, 9.359, 19.511], [9.394, 8.589, 13.184], [0.161, 1.502, 14.774], [1.934, 0.33, 16.91]]}, "run_times": ["melt and quench of 2 cells with the learned potential PET-MAD, 64 runs (177 atoms): 2,160 to 5,797 s each on 4 vCPUs (AMD EPYC, Intel Xeon).", "r²SCAN relaxation, 128 runs (177 atoms): 133 to 955 s each on 16 vCPUs (AMD EPYC, Intel Xeon).", "HSE06 single point, 4 runs (177 atoms): 702 to 1,275 s each on 16 vCPUs (AMD EPYC, Intel Xeon)."]}